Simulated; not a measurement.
{"formula": "Ba4Ge3S9Cl2", "space_group": "P6_3", "property": "the band gap in the modified Becke–Johnson potential, a semilocal stand-in for a hybrid", "method": {"name": "the mBJ potential, starting from the crystal as relaxed in r²SCAN+rVV10", "program": "VASP 6.6.1", "run_in": "mBJ", "in_general": "Tran and Blaha's potential (2009) is made for gaps. It is self-consistent on the ground state's structure and magnetic order, without spin–orbit coupling. In our tests against measured gaps, it erred by 0.2 eV without bias for 29 common s–p semiconductors, where r²SCAN was 0.55 too low. mBJ averaged 0.7 too low for wide-gap insulators, 0.4 for empty d shells and 1.3 for copper(I). Open d shells can be far off. VASP gives the potential and its levels, and our own scripts find the band edges.", "caveats": ["The authors of mBJ fitted its two parameters to the measured band gaps of 23 solids, and this crystal may have been among them."]}, "structure": {"cell": {"a": 9.787, "c": 12.058}, "sites": [["Ba", "2b", "1/3", "2/3", 0], ["Ba", "6c", 0.076, 0.3294, 0.6836], ["Ge", "6c", 0.1154, 0.4459, 0.3524], ["S", "6c", 0.0707, 0.7535, 0.9393], ["S", "6c", 0.0863, 0.4241, 0.1738], ["S", "6c", 0.1147, 0.6635, 0.4164], ["Cl", "2a", 0, 0, 0.2196], ["Cl", "2b", "1/3", "2/3", 0.7411]], "relaxed_in": "r²SCAN+rVV10", "starting_structure": "a measured one from the Crystallography Open Database"}, "values": {"band_gap_in_mBJ_in_eV": 3.63, "excess_of_the_least_direct_gap_over_the_band_gap_in_mBJ_in_eV": 0.05}, "notes_on_the_results": {"notes": ["Band gap in mBJ, by VASP, on the structure that r²SCAN+rVV10 gave: 3.63 eV, indirect, from M to Γ. The least direct gap is 3.68 eV, at Γ.", "The potential's strength c, which follows from the cell's mean of |∇ρ|/ρ, is 1.28. Becke and Johnson's own potential has c = 1.", "Band gap in r²SCAN+rVV10 itself, by our DFT code in the ground state: 3.05 eV, indirect, from M to Γ."]}, "run_times": {"this_calculation": ["VASP, mBJ ground state and band-edge search (36 atoms, 18 k-points): 43 min on 16 vCPUs (AMD EPYC)."]}}